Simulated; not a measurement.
{"formula": "SrC2", "space_group": "I4/mmm", "property": "relaxed structure and ground state", "method": {"name": "r²SCAN+rVV10", "program": "dft", "in_general": "The crystal is relaxed with density functional theory in a plane-wave PAW code, using r²SCAN+rVV10, with spin. That is r²SCAN, a meta-GGA functional, with the nonlocal rVV10 term for dispersion forces. DFT starts from a learned potential's guess (PET-MAD or PET-OMat) where that lies near the starting structure, and from the starting structure too where the guess goes far. A few collinear magnetic orders are tried wherever a moment survives, and the relaxation keeps the starting symmetry unless such an order lowers it. All this is at 0 K, for perfectly ordered crystals, without zero-point energy, spin–orbit coupling or a Hubbard U."}, "structure": {"cell": {"a": 4.077, "c": 6.788}, "sites": [["Sr", "2a", 0, 0, 0], ["C", "4e", 0, 0, 0.4077]], "relaxed_in": "r²SCAN+rVV10", "starting_structure": "a calculated one from the Materials Project", "before_relaxation": {"space_group": "I4/mmm", "cell": {"a": 4.098, "c": 6.813}, "sites": [["Sr", "2a", 0, 0, 0], ["C", "4e", 0, 0, 0.4079]]}}, "values": {"volume_Å3_per_atom": 18.8, "density_g_per_cm3": 3.29, "formation_energy_eV_per_atom": -0.138, "cohesive_energy_eV_per_atom": 5.93, "band_gap_eV": 1.91, "least_direct_gap_eV": 2.72, "magnetic_order": "none"}, "notes_on_the_results": {"notes": ["Relaxed SrC₂: space group I4/mmm, 3 atoms in the primitive cell, 18.80 Å³ per atom, 3.29 g/cm³", "Neighbours: Sr has 10 C (2 at 2.77 and 8 at 2.95 Å). C has 1 C at 1.25 Å and 5 Sr (1 at 2.77 and 4 at 2.95 Å).", "Formation energy: −0.138 eV per atom, from fcc Sr (space group Fm-3m, ferromagnetic in r²SCAN+rVV10, unlike the real metal; the moments lower it by about 8 meV per atom) and graphite (space group P6_3/mmc).", "Magnetism: no moments survive from a start with parallel spins.", "Band gap (r²SCAN+rVV10): 1.91 eV, indirect, from a point near k = (0, 0, 0.8) to the zone-boundary point k = (0.5, 0.5, 0). The least direct gap is 2.72 eV, at the zone-boundary point k = (0.5, 0.5, 0). Here k is in the reciprocal axes of the conventional cell."]}, "run_times": {"this_calculation": ["r²SCAN+rVV10 single point, 2 runs (3 atoms): 4 s (9×9×9 k-mesh) and 17 s (144 k-points, spin-polarised) on 4 vCPUs (Intel Xeon).", "r²SCAN+rVV10 relaxation (3 atoms, 144 k-points, 5 steps): 12 s on 4 vCPUs (Intel Xeon).", "r²SCAN+rVV10 single point with band energies, 3 runs (3 atoms, 200 k-points): from 3 s (bands at 20 k-points) to 7 s (bands at 17 k-points) on 4 vCPUs, summing to 14 s.", "Together these used 3.1 vCPU-minutes."]}}